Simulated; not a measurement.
{"formula": "LaNiPtAl5", "space_group": "Imm2", "property": "optical response and colour of a metal", "method": {"name": "r²SCAN", "program": "dft", "known_error": "In our tests on 21 metals, its reflectance near 633 nm missed the measured one by 4 percentage points in the median, but by 19 to 28 in copper, TiN and AuAl₂, and in an earlier test by 38 in VN."}, "notes": ["The spectrum is that of independent particles, without local fields or spin–orbit coupling. The free electrons' damping isn't calculated, but taken as 0.1 eV. The transitions between bands are smeared by 0.1 eV, and their lifetimes, which would smooth peaks and dips, are left out.", "A reflectance is a flat surface's at normal incidence, and the colour is that of its mirror reflection in daylight. They and ε are means over polarisations. The film is free-standing and has that mean ε, and the sunlight is AM1.5G. The sphere is far smaller than the wavelength, and a value for a range is a mean over photon energy. The dip is the lowest clear local minimum from 390 to 750 nm, and its place is only rough.", "r²SCAN misplaces the f levels of La, so the transitions from or to them are unreliable.", "The lowest plasmon is taken as the first energy at which ε₁ rises through zero with an ε₂ under 2, or under 5 if that zero is sharp. The strongest peak of energy loss can lie far higher. Over 8 eV ε₁ often grazes zero, so the plasmon can be many eV wide, and another zero could have counted. Its energy hasn't been tested against measurement."], "values": {"unscreened_plasma_energy_of_free_electrons_eV": 4.85, "least_unscreened_plasma_energy_over_polarisations_eV": 4.35, "polarisation_of_plasmon_and_onset": "along a", "lowest_plasmon_eV": 14.89, "interband_onset_eV": null, "reflectance_percent": {"450 nm": 55, "550 nm": 58, "633 nm": 52, "650 nm": 52}, "permittivity_at_633_nm": {"ε1": 3.6, "ε2": 22}, "dip_in_reflectance": {"wavelength_nm": 650, "reflectance_percent": 52}, "interband_ε2": {"0.5 eV": 30, "0.75 eV": 34, "1 eV": 29, "1.25 eV": 23, "1.5 eV": 20, "2 eV": 22, "3 eV": 14, "5 eV": 8.7}, "colour_CIELAB": {"L*": 80, "a*": -3, "b*": 1, "C*": 3}, "sunlight_absorbed_by_an_opaque_piece_percent": 42, "daylight_through_a_10_nm_film_percent": 20, "width_of_hyperbolic_range_eV": 0.0, "absorption_of_a_small_sphere_in_water_um2_per_um3": {"400 to 700 nm": 14, "700 to 1350 nm": 5.9}, "mean_interband_ε2_from_800_to_2500_nm": 27}, "structure": {"cell": {"a": 4.076, "b": 7.147, "c": 9.819}, "sites": [["La", "2a", 0, 0, 0], ["Ni", "2b", 0, 0.5, 0.2434], ["Pt", "2b", 0, 0.5, 0.7692], ["Al", "2b", 0, 0.5, 0.0134], ["Al", "4d", 0, 0.1833, 0.6634], ["Al", "4d", 0, 0.1952, 0.3473]], "relaxed_in": "r²SCAN", "starting_structure": "a calculated one from the Open Quantum Materials Database"}, "ground_state": {"method": "r²SCAN", "program": "dft", "energy_above_hull_meV_per_atom": 11, "magnetic_order": "none"}, "notes_on_the_results": {"notes": ["The free electrons' plasma energy is 4.85 eV (5.2 along a, 4.4 along b and 5.0 along c). The plasmon is given for light polarised along a, where the crystal conducts best. That polarisation's ε₁ first rises through zero at 1.76 eV, but with an ε₂ of 16 that is too damped to count as a plasmon. The lowest zero that is sharp, or has little loss, is the plasmon at 14.89 eV.", "For light polarised along a, the ε₂ of the transitions between bands is already over 1 at 0.3 eV, the lowest energy that is looked at, so no onset is given. A clear window, in which it stays under 1 just above the plasmon, is looked for only where the plasmon lies under 5 eV.", "At 633 nm, by axis, ε is 5.1 + 17i along a, 2.1 + 26i along b and 3.6 + 22i along c. Depending on the polarisation, it reflects 47% along a, 57% along b and 53% along c, a contrast of 10 points.", "The absorption of a small sphere of it in water has no strong, clear peak between 0.5 and 5 eV, but rises to 62 μm² per μm³ by 5 eV. The sphere's plasmon needs ε₁ near −3.5 and a small ε₂.", "From 0.91 eV to 1.75 eV, ε₁ is negative for one polarisation and positive for another, and that is the widest of several such stretches. But to count as hyperbolic it has to be larger in size than ε₂ in both, and no such range is 0.05 eV wide. Within that stretch it comes nearest at 1.48 eV, where ε is −4.0 + 18i along a, 5.5 + 24i along b and 2.4 + 21i along c."]}, "run_times": {"this_property": ["r²SCAN single point with independent-particle optics (8 atoms, 432 k-points, 216-point k-mesh for the optics, 97 bands, k·p interpolation between the k-points): 96 s on 4 vCPUs (AMD EPYC)."]}}